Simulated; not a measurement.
{"film": "Mo", "face": "Mo(110)", "precursor": "MoHCp(CO)3", "co_reactants": ["N2O"], "abbreviations": {"CpH": "cyclopentadiene, C5H6", "Cp": "cyclopentadienyl, C5H5"}, "about": "A calculated cycle of thermal atomic layer deposition (ALD), in growth on one face of the film itself, so it says nothing of nucleation on another material. Its values are calculated, and use a measurement only where they say so. The precursor and the process may never have been tried, and volatility wasn't calculated. * marks an adsorbed species, (g) a gas and (s) a solid. Formulas show which atoms are joined, and no multiple bonds.", "caveat": "In rev-vdW-DF2's tests of this slab with Cl, CO and an adatom, a finer k-mesh than the energies' moved an energy of adsorption by up to 0.03 eV (1.5%), a wider cell (where the site was the same) by 0.02 eV (0.8%), and more held layers by 0.02 eV (0.9%), where the percentages are of those energies' mean size. ", "series": ["Thermal ALD on Mo(110) with N2O, in which the metal's precursor changes", "Thermal ALD on Mo(110) from MoHCp(CO)3, in which the co-reactant changes", "Thermal ALD from MoHCp(CO)3 and N2O, in which the film or its face changes"], "conditions": "MoHCp(CO)3 at 10 Pa for 2 s, then N2O at 100 Pa for 10 s, each followed by 5 s in vacuum.", "method": {"slab": "The slab was cut from the crystal at rev-vdW-DF2's lattice (a = 3.149 Å), and is 6.7 Å thick, with its lowest 50% of atoms held.", "dft": "Plane-wave PAW DFT in our DFT code. Each adsorbed fragment and each step was calculated alone on a slab about 11 to 14 Å wide. Learned potentials proposed poses and paths, and rev-vdW-DF2 gave the structures and the adsorbates' harmonic vibrations. r²SCAN+rVV10, optB88-vdW and RPBE are single points on those. optB88-vdW is close kin to rev-vdW-DF2, so their agreement shows little. RPBE has no dispersion, and can leave a molecule unbound on those structures, which acts as a false barrier to its landing, so its kinetics means little for bulky precursors.", "network": "The steps were listed by rule: the loss of each ligand, the scissions of small fragments, chosen transfers of H and of ligands, and the ways to volatile products. A step outside that list may be faster. A metal complex or silane that any of our cycles doses is taken only in the pose in which it lands, even where a step makes it on the face. Some have a form that is lower by 0.2 to about 2 eV, so such a step can be far too slow. A larger ligand breaks down only by the one or two routes that a rough search with the learned potential PET-MAD found easiest, and takes H in one order. That choice matters: for one Ru precursor, adding other cycles' carbon fragments cut the growth 7 to 600 times, and the precursor's own deposition thousands of times.", "rates": "Harmonic transition-state theory, on the adsorbates' own modes less a saddle's lowest, with those under 50 cm⁻¹ raised to that, and ideal gases with their full entropy. There's no tunnelling, and equivalent paths count once. Diffusion and a molecule's landing in its adsorbed state are assumed to have no barrier. An atom joins or leaves a solid, with no barrier, as a bare adatom. On a flat face a lone one usually lies well above the solid, so the last ligand may leave more easily at a real step or island. A metal atom can also do so with one of the face's O, as at a kink, and in a further run with one halogen. Either can give etching, which may or may not be real. Where DFT's layers of a compound film's own elements, or of Al or Zn, gather into islands, atoms also pass straight between those and the solids, which can speed etching as well as growth, though a step's values are a lone adatom's. Other atoms first have to leave theirs.", "simulation": "Our own mean-field rate equations, with 15 sites a nm² and nothing fitted to measurements, ran from the clean face for up to 100 cycles. Residues can go on building up for thousands, so even a growth that isn't marked as still changing may later fall, or stop. By-products never return, one with a metal, Si or B but no C or H leaves no faster than its vapour pressure in that functional allows (where it isn't also a reactant, and the calculated solids and 100 Pa of O2 can make it up; RPBE's is often many powers of ten above the others', and can give false etching), and the face keeps its structure. In a cycle, residues stay on top and block the face, and a solid that their chemical potentials favour is only noted. The precursor was also run by itself, on the steps that all its cycles on this face share, and once more with its metal's carbides, nitrides, oxides and phosphides free to grow and one atomic layer of the film within reach. Any carbon of its own can also become graphite, with no barrier, in a third such run, and in no other. In those three its own O, and its N except on a nitride, are crowded as its other fragments are. No other solid has a surface of its own, so the model can miss the growth of an oxide that ends a real window. The cycles ended sooner only where they repeated exactly, or were very slow to integrate. Any others are marked as still changing if their deposit varied by over 5% plus 0.005 atoms a nm² in the last 30, unless they swing. A swing's mean can depend on the time steps. Bare foreign adatoms that are under 1e-20 a site name no solid, unless the face also holds islands of them, or bare carbon chains.", "crowding": "A fragment's binding weakens as in DFT's layers of it, or of one with the same two or more atoms other than H, and steeply beyond the densest, which a small cell can make too sharp for a large ligand. Any other, and NH3, is raised by the layer's spreading pressure times its van der Waals footprint, and if it's volatile by at most its binding. Any attraction in DFT's layers is left out, unless single atoms gather into islands. A gas with a calculated vapour pressure counts as volatile above 1e-4 Pa, a sharp switch that can itself start or stop the growth. Only this cycle's own layers lend their curves, so another cycle on this face may crowd the same fragment differently. A molecule that may lie on top of the layer takes almost no room, so one that evaporates slowly can pile up past a layer. A metal complex's saddle is raised as its reactants are, and any other by the mean of its two sides. There are no hydrogen bonds between unlike species, so NH3 and H2O are hindered too much. In 5678 of our rev-vdW-DF2 calculations of a fragment or a saddle in a layer of another, made after this rule was chosen, the mean rise was 0.52 eV, and 0.80 eV by this rule, whose mean error was 0.50 eV (77% of the rises' mean size). 40% of those layers were of O, CO, Cl or F, and 75% on pure metals. A full layer can jam, since a step's products need their whole size in it, which can give a false lack of growth. Growth can be very sensitive to those sizes: making one residue 7% smaller cut one cycle's a hundredfold, and giving fragments that differ only in H their own sizes, in place of one, moved some onsets by over 200 K, in several functionals alike. The model also assumes that H crowds only H, that bare metal atoms crowd only each other, that a co-reactant's own O, N, halogen, Si, B, Al or Zn species crowd only each other (but for O beside a halide or oxide precursor), and that all the rest crowd each other. In DFT's layers those groups do crowd each other. The assumption stands in for a real layer's defects and for reactions on top of it, so the groups' amounts can add up to more than a real face holds. One further run has a single group. Where a layer was calculated in two cells, and its lone fragment binds more strongly in the wider one than in the narrower, that gain is left out, as is any smaller repulsion."}, "checks_against_measurements": ["This model missed our pass mark against published processes (70% of each outcome right, and temperatures within 50 K, better than guessing their median and 75% in order). So did an earlier version, whose cases guided its changes. It ran at its own doses, on flat faces, and is fitted to no case, but wasn't built blind to any. Growth counted, self-limited or not, at any temperature that the paper tried, unless one foreign solid stayed favoured. The figures are rev-vdW-DF2's. Its new cases are too few for a pass. Of 6 processes that grew the metal, it grew it in 3, but all of those are just old cases with one more dose. In 6 that grew an oxide or a nitride, it grew no metal, but nothing else either. For 7 precursors, its temperatures of decomposition were a mean 219 K from the published ones (42% of the absolute temperature; +162 K with its sign), or 120 K (23%; +40 K) if their carbon can become graphite, against 85 K for guessing their median. Many of the published ones are only upper bounds, and one is disputed. On the old cases, which are no test of the changes, it grew the metal in 19 of the 24 that did (RPBE in 4, and rev-vdW-DF2 in 2 if every adsorbate crowds every other), and wrongly in 3 of the 11 that didn't. It was off by 78 K (16%; +58 K) in 18 lowest reported temperatures of growth, against 47 K for guessing, and by 267 K (50%; +255 K) in 8 of decomposition, or 126 K (24%; +37 K) with graphite, against 86 K. Temperatures outside 50 to 650 °C count as those ends, and without graphite 9 of the 15 precursors didn't decompose below 650 °C. Most of the processes that grew the metal burn the ligands of Ru, Rh or Ir, and none confirms the model's growth from a chloride, or of a silicide or an aluminide.", "Against the tabulated enthalpies of 26 whole reactions of 12 precursors (halides, carbonyls and RuO₄), for each molecule of precursor, the mean absolute error was 1.57 eV (47% of the mean size) in rev-vdW-DF2, 1.59 (47%) in r²SCAN+rVV10, 1.94 (57%) in optB88-vdW and 1.76 (52%) in RPBE. Every one was too far uphill in every method, so the methods' spread doesn't show this error. VASP repeated three of them in all but RPBE, and was a further 0.05 to 0.36 eV uphill (2% to 13% of the error). In rev-vdW-DF2, 93 differences between them of over 0.3 eV (5.1 on average) were 15% off, and 95% had the right sign. So rev-vdW-DF2 missed our pass mark (0.5 eV and 15%). For 3 that burn two precursors' ligands, the mean absolute error was 5.53 eV (8.9% of the mean size) in rev-vdW-DF2, 4.46 (7.1%) in r²SCAN+rVV10, 5.67 (9.1%) in optB88-vdW and 4.88 (7.8%) in RPBE. So rev-vdW-DF2 missed our pass mark (the same).", "Against 15 barriers of small molecules on Ru, Rh, Ir and NiAl, derived from measurements (three are those of functionals that match molecular beams, one of them RPBE), the mean absolute error was 0.41 eV (46% of the mean size) in rev-vdW-DF2, 0.50 (55%) in r²SCAN+rVV10, 0.35 (39%) in optB88-vdW and 0.16 (18%) in RPBE. On average rev-vdW-DF2 put the 7 from the gas 0.56 eV (77%) too low, the 5 splittings on the surface 0.29 eV (31%) too low and the 3 recombinations 0.28 eV (22%) too high. In rev-vdW-DF2, 29 differences between them of over 0.2 eV (0.87 on average) were 58% off, and 86% had the right sign. So rev-vdW-DF2 missed our pass mark (0.2 eV and 25%, with differences under 50% off and 85% right in sign). RPBE met it. Trends between faces are barely tested. No measured case had a halogen, a precursor or a large ligand, or was on Mo or a silicide.", "Against 9 binding energies of H, O and small molecules on Ru, Rh and Ir, derived from measurements, the mean absolute error was 0.33 eV (29% of the mean size) in rev-vdW-DF2, 0.49 (43%) in r²SCAN+rVV10, 0.33 (29%) in optB88-vdW and 0.29 (25%) in RPBE. In rev-vdW-DF2, all of them were too strong. RPBE's error is mostly that of NH₃ and two alkanes, which it binds too weakly or not at all. In rev-vdW-DF2, 7 differences between them of over 0.2 eV (0.61 on average) were 25% off, and 100% had the right sign. So rev-vdW-DF2 missed our pass mark (0.2 eV and 25%, with differences under 50% off and 85% right in sign). Trends between faces are barely tested. No measured case had a halogen, a precursor or a large ligand, or was on Mo or a compound."], "this_network": {"fragments": 100, "steps": {"with a saddle": 164, "with no saddle on their lowest proposed path": 2, "with an estimated top": 10, "dropped, since a fragment of theirs falls apart by itself": 2}, "layers": 18}, "how_steps_are_given": "Each functional's list is the reaction energy and the barrier (electronic, in eV), and log10 of the rate constant per second at 200, 300 and 400 °C. All are for the bare face, and count from reactants that lie apart, so crowding changes them. A rate is the constant times each reactant's coverage, and a landing's is for one site at its dose's pressure. The bonds and the prefactor are rev-vdW-DF2's, and the prefactor goes with the electronic barrier at 300 °C. The lists of fastest steps rank only scissions, chosen transfers and desorption, and not additions or most other reverse steps, which may be faster.", "cycle": {"simulation": "rev-vdW-DF2's at 400 °C", "outcome": "self-limited growth", "its last cycle's balance for each Mo atom, to two figures, without traces but with side reactions, which an endless supply of gas can make huge": "MoHCp(CO)3(g) + 4e+06 N2O(g) → Mo(s) + 0.21 CpH(g) + 4.1 CO2(g) + 2.9 CO(g) + 2.4 H2(g) + 4e+06 N2(g) + 2e+06 O2(g)", "route": "One closed route along that cycle's net flows, for one unit of Mo. Others run beside it, so its net reaction needn't be the balance.", "net": {"reaction": "MoHCp(CO)3(g) + 10 N2O(g) → Mo(s) + 5 CO2(g) + 3 CO(g) + 3 H2(g) + 10 N2(g)", "electronic energy, and free energy at 200, 300 and 400 °C with each gas at 1 bar, in eV": {"rev-vdW-DF2": [-20.23, -27.97, -29.37, -30.79], "r²SCAN+rVV10": [-21.04, -28.79, -30.19, -31.6], "optB88-vdW": [-21.27, -29.02, -30.41, -31.83], "RPBE": [-21.49, -29.23, -30.63, -32.05]}, "agreement": "The functionals agree on the sign at 300 °C, where they differ by up to 1.26 eV, or 4% of its mean size.", "by_other_methods": {"about": "Enthalpy at 298 K, partly from measurement. The gases and the solid's free atoms are in each method, in Gaussians, with rev-vdW-DF2's vibrations. The atoms condense by their elements' measured enthalpies of sublimation (CRC Handbook, 2000), and a compound forms from its elements in rev-vdW-DF2. It has no spin–orbit coupling, whose lowering of a heavy atom would put deposition further downhill. No rate or simulation uses it. Against the tabulated enthalpies of 12 reductions of gaseous halides and oxides by H₂, the mean absolute error was 0.46 eV (20% of the mean size) in ωB97M-V, 0.55 (23%) in ωB97M(2) and 0.35 (15%) in CCSD(T). So ωB97M-V missed our pass mark (0.5 eV and 15%). On the 26 reactions by which the slabs' methods were checked, the mean absolute error was 0.72 eV (21% of the mean size) in ωB97M-V, 0.85 (25%) in ωB97M(2) and 0.32 (9.4%) in CCSD(T). On the 3 that burn ligands, the mean absolute error was 1.68 eV (2.7% of the mean size) in ωB97M-V, 1.68 (2.7%) in ωB97M(2) and 0.32 (2.1%) in CCSD(T) (on the 1 that gave a value). No scored case had Rh or Ir.", "enthalpy_at_25_°C_eV": {"CCSD(T)": -29.29, "ωB97M-V": -29.5, "ωB97M(2)": -28.54}}}, "doses": [{"dose": "MoHCp(CO)3", "sum": "MoHCp(CO)3(g) → Mo(s) + 3 CO(g) + 3 H2(g) + 5/2 C2*", "steps": [{"step": "MoHCp(CO)3(g) → MoHCp(CO)3*", "rev-vdW-DF2": [-5.47, 0.0, 3.7, 3.7, 3.6], "r²SCAN+rVV10": [-5.98, 0.0, 3.7, 3.7, 3.6], "optB88-vdW": [-5.23, 0.0, 3.7, 3.7, 3.6], "RPBE": [-2.89, 0.0, 3.7, 3.7, 3.6]}, {"step": "MoHCp(CO)3* → MoCp(CO)3* + H*, with no saddle by assumption", "note": "Many starts of MoHCp(CO)3* fell apart as they relaxed on the learned potential PET-MAD, so the simulation lets it split and rejoin with no saddle, beside any path that has one. DFT didn't test that.", "reaction_energy_eV": {"rev-vdW-DF2": -1.09, "r²SCAN+rVV10": -1.2, "optB88-vdW": -1.07, "RPBE": -1.14}}, {"step": "MoCp(CO)3* → MoCp(CO)2* + CO*", "rev-vdW-DF2": [0.14, 0.48, 8.3, 9.2, 9.8], "r²SCAN+rVV10": [0.05, 0.49, 8.3, 9.2, 9.8], "optB88-vdW": [0.1, 0.46, 8.5, 9.4, 10.0], "RPBE": [0.01, 0.44, 8.8, 9.6, 10.2], "bonds_at_the_saddle": "Mo–C 2.69 Å", "log10_prefactor": 13.4}, {"step": "CO* → CO(g)", "times": "3", "rev-vdW-DF2": [1.97, 1.97, -4.7, -1.1, 1.4], "r²SCAN+rVV10": [2.17, 2.17, -6.7, -2.8, -0.1], "optB88-vdW": [1.91, 1.91, -4.0, -0.5, 1.8], "RPBE": [1.45, 1.45, 0.9, 3.5, 5.3], "log10_prefactor": 16.2}, {"step": "MoCp(CO)2* + H* → MoHCp(CO)2*", "rev-vdW-DF2": [0.35, 0.41, 8.5, 9.3, 9.9], "r²SCAN+rVV10": [0.42, 0.51, 7.5, 8.4, 9.1], "optB88-vdW": [0.37, 0.43, 8.3, 9.2, 9.7], "RPBE": [0.36, 0.36, 8.5, 9.3, 9.9], "bonds_at_the_saddle": "Mo–H 2.29 Å", "log10_prefactor": 12.9}, {"step": "MoHCp(CO)2* → MoHCp(CO)* + CO*", "rev-vdW-DF2": [0.32, 0.45, 8.3, 9.2, 9.7], "r²SCAN+rVV10": [0.26, 0.45, 8.3, 9.2, 9.8], "optB88-vdW": [0.24, 0.41, 8.7, 9.5, 10.0], "RPBE": [0.06, 0.41, 8.8, 9.5, 10.1], "bonds_at_the_saddle": "Mo–C 2.60 Å", "log10_prefactor": 13.1}, {"step": "MoHCp(CO)* → MoH(Cp)* + CO*", "note": "Its top isn't a converged saddle, but is held where a learned potential's was. In DFT further bonds parted beyond its top.", "rev-vdW-DF2": [0.61, 0.95, 3.4, 5.2, 6.4], "r²SCAN+rVV10": [0.66, 0.96, 3.2, 5.0, 6.3], "optB88-vdW": [0.7, 0.91, 3.9, 5.6, 6.7], "RPBE": [1.02, 1.02, 3.6, 5.4, 6.6], "log10_prefactor": 13.5}, {"step": "MoH(Cp)* → Mo(Cp)* + H*", "rev-vdW-DF2": [0.06, 0.33, 9.8, 10.4, 10.8], "r²SCAN+rVV10": [0.04, 0.34, 9.7, 10.3, 10.7], "optB88-vdW": [0.07, 0.36, 9.4, 10.1, 10.5], "RPBE": [0.06, 0.35, 9.6, 10.2, 10.6], "bonds_at_the_saddle": "Mo–H 2.90 Å", "log10_prefactor": 13.3}, {"step": "Mo(Cp)* → Mo* + (Cp)*", "rev-vdW-DF2": [-0.03, 0.15, 11.0, 11.3, 11.5], "r²SCAN+rVV10": [-0.05, 0.18, 10.7, 11.1, 11.3], "optB88-vdW": [-0.07, 0.11, 11.4, 11.7, 11.9], "RPBE": [-0.12, 0.11, 11.4, 11.6, 11.8], "bonds_at_the_saddle": "Mo–C 3.27 Å", "log10_prefactor": 12.6}, {"step": "(Cp)* → CHCHCHCHCH*", "rev-vdW-DF2": [-0.53, 0.63, 6.7, 7.8, 8.6], "r²SCAN+rVV10": [-0.61, 0.65, 6.6, 7.7, 8.5], "optB88-vdW": [-0.52, 0.66, 6.4, 7.6, 8.4], "RPBE": [-0.46, 0.69, 6.2, 7.4, 8.2], "bonds_at_the_saddle": "C–C 2.00 Å", "log10_prefactor": 13.4}, {"step": "CHCHCHCHCH* → CHCHCCHCH* + H*", "rev-vdW-DF2": [-0.44, 0.43, 10.5, 11.0, 11.4], "r²SCAN+rVV10": [-0.53, 0.4, 10.7, 11.2, 11.6], "optB88-vdW": [-0.42, 0.48, 9.9, 10.5, 11.0], "RPBE": [-0.38, 0.49, 9.8, 10.5, 10.9], "bonds_at_the_saddle": "C–H 1.54 Å", "log10_prefactor": 14.8}, {"step": "CHCHCCHCH* → CHCHC* + C2H2*", "rev-vdW-DF2": [-0.74, 0.59, 7.0, 8.1, 8.9], "r²SCAN+rVV10": [-0.89, 0.61, 6.8, 7.9, 8.7], "optB88-vdW": [-0.68, 0.65, 6.4, 7.6, 8.4], "RPBE": [-0.75, 0.61, 6.9, 8.0, 8.8], "bonds_at_the_saddle": "C–C 1.98 Å", "log10_prefactor": 13.3}, {"step": "CHCHC* → CHC* + CH*", "rev-vdW-DF2": [-0.91, 0.38, 9.2, 9.9, 10.3], "r²SCAN+rVV10": [-1.03, 0.37, 9.4, 10.0, 10.4], "optB88-vdW": [-0.91, 0.4, 9.0, 9.7, 10.2], "RPBE": [-0.94, 0.39, 9.2, 9.8, 10.3], "bonds_at_the_saddle": "C–C 1.86 Å", "log10_prefactor": 13.2}, {"step": "C2H2* → CHC* + H*", "rev-vdW-DF2": [-0.03, 1.07, 3.5, 5.3, 6.5], "r²SCAN+rVV10": [-0.08, 1.12, 3.0, 4.8, 6.1], "optB88-vdW": [-0.01, 1.1, 3.2, 5.0, 6.3], "RPBE": [0.01, 1.12, 3.0, 4.9, 6.2], "bonds_at_the_saddle": "C–H 1.69 Å", "log10_prefactor": 14.7}, {"step": "CHC* → C2* + H*", "times": "2", "rev-vdW-DF2": [-0.15, 1.0, 3.8, 5.5, 6.6], "r²SCAN+rVV10": [-0.21, 1.02, 3.6, 5.3, 6.5], "optB88-vdW": [-0.14, 1.05, 3.3, 5.1, 6.3], "RPBE": [-0.1, 1.05, 3.3, 5.0, 6.3], "bonds_at_the_saddle": "C–H 1.39 Å", "log10_prefactor": 14.3}, {"step": "CH* → C* + H*", "rev-vdW-DF2": [-0.01, 1.11, 2.3, 4.2, 5.5], "r²SCAN+rVV10": [-0.03, 1.18, 1.5, 3.5, 4.9], "optB88-vdW": [0.04, 1.17, 1.6, 3.6, 5.0], "RPBE": [0.16, 1.24, 0.9, 3.0, 4.5], "bonds_at_the_saddle": "C–H 1.53 Å", "log10_prefactor": 13.9}, {"step": "2 C* → C2*", "times": "1/2", "rev-vdW-DF2": [-0.13, 1.65, -4.3, -1.3, 0.9], "r²SCAN+rVV10": [-0.1, 1.72, -5.0, -1.9, 0.4], "optB88-vdW": [-0.21, 1.57, -3.5, -0.6, 1.4], "RPBE": [-0.35, 1.39, -1.5, 1.1, 2.8], "bonds_at_the_saddle": "C–C 2.06 Å", "log10_prefactor": 13.2}, {"step": "2 H* → H2*, with no saddle by assumption", "times": "3", "note": "Many starts of H2* fell apart as they relaxed on the learned potential PET-MAD, so the simulation lets it split and rejoin with no saddle, beside any path that has one. DFT didn't test that.", "reaction_energy_eV": {"rev-vdW-DF2": 1.01, "r²SCAN+rVV10": 1.13, "optB88-vdW": 0.99, "RPBE": 0.95}}, {"step": "H2* → H2(g)", "times": "3", "rev-vdW-DF2": [0.4, 0.4, 10.5, 11.1, 11.6], "r²SCAN+rVV10": [0.49, 0.49, 9.5, 10.3, 10.9], "optB88-vdW": [0.35, 0.35, 11.0, 11.6, 11.9], "RPBE": [0.21, 0.21, 12.6, 12.8, 13.0], "log10_prefactor": 14.7}, {"step": "Mo* → Mo(s)", "reaction_energy_eV": {"rev-vdW-DF2": -1.12, "r²SCAN+rVV10": -1.18, "optB88-vdW": -1.03, "RPBE": -0.99}}]}, {"dose": "N2O", "sum": "10 N2O(g) + 5/2 C2* → 5 CO2(g) + 10 N2(g)", "steps": [{"step": "N2O(g) → N2* + O*", "times": "10", "note": "No minimum was found for N2O*, whose pieces stand for it.", "rev-vdW-DF2": [-6.13, 0.0, 5.1, 5.0, 5.0], "r²SCAN+rVV10": [-6.61, 0.0, 5.1, 5.0, 5.0], "optB88-vdW": [-6.16, 0.0, 5.1, 5.0, 5.0], "RPBE": [-4.94, 0.0, 5.1, 5.0, 5.0]}, {"step": "C2* + O* → CCO*", "times": "5/2", "rev-vdW-DF2": [2.17, 2.7, -15.2, -10.2, -6.7], "r²SCAN+rVV10": [2.36, 2.87, -17.0, -11.7, -8.0], "optB88-vdW": [2.22, 2.74, -15.7, -10.6, -7.0], "RPBE": [1.98, 2.7, -15.2, -10.2, -6.7], "bonds_at_the_saddle": "C–O 1.58 Å", "log10_prefactor": 13.5}, {"step": "CCO* → CO* + C*", "times": "5/2", "rev-vdW-DF2": [-0.3, 0.84, 4.9, 6.4, 7.5], "r²SCAN+rVV10": [-0.37, 0.89, 4.4, 6.1, 7.2], "optB88-vdW": [-0.3, 0.79, 5.4, 6.9, 7.9], "RPBE": [-0.23, 0.64, 7.0, 8.2, 9.1], "bonds_at_the_saddle": "C–C 1.78 Å", "log10_prefactor": 13.9}, {"step": "N2* → N2(g)", "times": "10", "rev-vdW-DF2": [1.61, 1.61, -0.6, 2.4, 4.4], "r²SCAN+rVV10": [1.8, 1.8, -2.6, 0.7, 3.0], "optB88-vdW": [1.5, 1.5, 0.6, 3.3, 5.2], "RPBE": [0.78, 0.78, 8.3, 9.7, 10.6], "log10_prefactor": 16.5}, {"step": "C* + O* → CO*", "times": "5/2", "rev-vdW-DF2": [1.73, 2.56, -13.8, -9.0, -5.7], "r²SCAN+rVV10": [1.88, 2.79, -16.1, -11.0, -7.4], "optB88-vdW": [1.71, 2.54, -13.5, -8.8, -5.5], "RPBE": [1.4, 2.42, -12.3, -7.8, -4.7], "bonds_at_the_saddle": "C–O 1.88 Å", "log10_prefactor": 13.5}, {"step": "CO* + O* → CO2*", "times": "5", "rev-vdW-DF2": [1.47, 1.74, -5.9, -2.7, -0.4], "r²SCAN+rVV10": [1.56, 1.86, -7.2, -3.8, -1.3], "optB88-vdW": [1.51, 1.76, -6.1, -2.8, -0.5], "RPBE": [1.58, 1.77, -6.2, -2.9, -0.6], "bonds_at_the_saddle": "C–O 1.66 Å", "log10_prefactor": 12.6}, {"step": "CO2* → CO2(g)", "times": "5", "rev-vdW-DF2": [1.55, 1.55, 0.1, 3.0, 5.0], "r²SCAN+rVV10": [1.77, 1.77, -2.2, 1.0, 3.3], "optB88-vdW": [1.54, 1.54, 0.2, 3.1, 5.1], "RPBE": [0.58, 0.58, 10.5, 11.6, 12.3], "log10_prefactor": 16.7}]}]}, "competing_reactions": {"fastest_steps_of_each_reactant_and_ligand": {"MoHCp(CO)3*": [{"step": "MoHCp(CO)3* → MoCp(CO)3* + H*", "rev-vdW-DF2": [-1.09, 0.01, 13.0, 13.1, 13.1], "r²SCAN+rVV10": [-1.2, 0.01, 13.0, 13.1, 13.1], "optB88-vdW": [-1.07, 0.01, 13.0, 13.1, 13.1], "RPBE": [-1.14, 0.01, 13.0, 13.1, 13.1], "bonds_at_the_saddle": "Mo–H 2.08 Å", "log10_prefactor": 13.1}, {"step": "MoHCp(CO)3* → MoHCp(CO)2* + CO*", "rev-vdW-DF2": [-0.61, 0.03, 12.3, 12.3, 12.4], "r²SCAN+rVV10": [-0.73, 0.01, 12.5, 12.5, 12.5], "optB88-vdW": [-0.61, 0.02, 12.4, 12.5, 12.5], "RPBE": [-0.77, 0.01, 12.5, 12.5, 12.5], "bonds_at_the_saddle": "Mo–C 2.45 Å", "log10_prefactor": 12.6}, {"step": "MoHCp(CO)3* → MoH(cyclo[CCHCHCHCH])(CO)3* + H*", "rev-vdW-DF2": [-0.04, 1.72, -2.4, 0.5, 2.5], "r²SCAN+rVV10": [-0.1, 1.82, -3.5, -0.4, 1.8], "optB88-vdW": [0.06, 1.82, -3.4, -0.3, 1.8], "RPBE": [0.2, 2.03, -5.7, -2.2, 0.2], "bonds_at_the_saddle": "C–H 1.54 Å", "log10_prefactor": 15.6}, {"step": "MoHCp(CO)3* → MoHCp(CO)3(g)", "rev-vdW-DF2": [5.47, 5.47, -38.0, -27.7, -20.6], "r²SCAN+rVV10": [5.98, 5.98, -43.4, -32.2, -24.4], "optB88-vdW": [5.23, 5.23, -35.4, -25.6, -18.8], "RPBE": [2.89, 2.89, -10.5, -5.0, -1.2], "log10_prefactor": 20.4}], "(Cp)*": [{"step": "(Cp)* → CHCHCHCHCH*", "values": "as above"}, {"step": "(Cp)* → cyclo[CCHCHCHCH]* + H*", "rev-vdW-DF2": [-0.31, 0.75, 6.2, 7.3, 8.2], "r²SCAN+rVV10": [-0.41, 0.75, 6.2, 7.4, 8.2], "optB88-vdW": [-0.29, 0.8, 5.7, 6.9, 7.8], "RPBE": [-0.27, 0.78, 5.9, 7.1, 8.0], "bonds_at_the_saddle": "C–H 1.51 Å", "log10_prefactor": 14.0}, {"step": "(Cp)* + O* → cyclo[CCHCHCHCH]* + OH*", "rev-vdW-DF2": [0.81, 1.51, -2.2, 0.4, 2.3], "r²SCAN+rVV10": [0.76, 1.51, -2.2, 0.4, 2.3], "optB88-vdW": [0.82, 1.55, -2.6, 0.1, 2.0], "RPBE": [0.83, 1.5, -2.1, 0.5, 2.4], "bonds_at_the_saddle": "C–H 1.58 Å, H–O 1.16 Å", "log10_prefactor": 13.7}], "CO*": [{"step": "CO* → C* + O*", "rev-vdW-DF2": [-1.73, 0.83, 3.9, 5.4, 6.4], "r²SCAN+rVV10": [-1.88, 0.9, 3.1, 4.7, 5.8], "optB88-vdW": [-1.71, 0.82, 4.0, 5.4, 6.4], "RPBE": [-1.4, 1.03, 1.8, 3.6, 4.9], "bonds_at_the_saddle": "C–O 1.88 Å", "log10_prefactor": 12.7}, {"step": "CO* → CO(g)", "values": "as above"}]}, "the_precursor_alone": {"about": "One dose and purge of the precursor on the clean face at 400 °C, in rev-vdW-DF2's simulation.", "gases_given_off_less_taken_up_per_nm2": {"CO(g)": 8.3, "H2(g)": 7.2, "MoHCp(CO)3(g)": -3.1, "CpH(g)": 0.72, "C2H2(g)": 0.03}, "left_on_each_nm2": {"C2*": 6.2, "O*": 1.1, "C*": 0.82}, "one_of_its_routes": "MoHCp(CO)3(g) → Mo(s) + CpH(g) + 3 CO(g)", "steps": [{"step": "MoHCp(CO)3(g) → MoHCp(CO)3*", "values": "as above"}, {"step": "MoHCp(CO)3* → MoCp(CO)3* + H*, with no saddle by assumption", "values": "as above"}, {"step": "MoCp(CO)3* → MoCp(CO)2* + CO*", "values": "as above"}, {"step": "MoCp(CO)2* + H* → MoHCp(CO)2*", "values": "as above"}, {"step": "MoHCp(CO)2* → MoHCp(CO)* + CO*", "values": "as above"}, {"step": "MoHCp(CO)* → MoH(Cp)* + CO*", "values": "as above"}, {"step": "MoH(Cp)* → Mo(Cp)* + H*", "values": "as above"}, {"step": "Mo(Cp)* → Mo* + (Cp)*", "values": "as above"}, {"step": "(Cp)* + H* → CpH*", "rev-vdW-DF2": [0.68, 0.93, 3.5, 5.2, 6.4], "r²SCAN+rVV10": [0.73, 0.98, 2.9, 4.7, 6.0], "optB88-vdW": [0.66, 0.98, 3.0, 4.7, 6.0], "RPBE": [0.63, 0.95, 3.3, 5.0, 6.2], "bonds_at_the_saddle": "C–H 1.48 Å", "log10_prefactor": 13.3}, {"step": "CpH* → CpH(g)", "rev-vdW-DF2": [2.52, 2.52, -8.9, -4.2, -0.9], "r²SCAN+rVV10": [2.81, 2.81, -12.0, -6.7, -3.1], "optB88-vdW": [2.36, 2.36, -7.2, -2.8, 0.3], "RPBE": [1.12, 1.12, 6.1, 8.1, 9.6], "log10_prefactor": 18.0}, {"step": "CO* → CO(g)", "times": "3", "values": "as above"}, {"step": "Mo* → Mo(s)", "values": "as above"}]}, "by_thermodynamics": {"about": "Each reactant's most favourable overall reaction by itself or with the film, whatever its rate, among the calculated solids and this network's gases, by rev-vdW-DF2's free energy at 300 °C.", "MoHCp(CO)3": {"reaction": "33/2 Mo(s) + MoHCp(CO)3(g) → 8 Mo2C(s) + 3/2 MoO2(s) + 3 H2(g)", "electronic energy, and free energy at 200, 300 and 400 °C with each gas at 1 bar, in eV": {"rev-vdW-DF2": [-9.75, -10.88, -10.96, -11.05], "r²SCAN+rVV10": [-9.44, -10.58, -10.65, -10.75], "optB88-vdW": [-9.63, -10.77, -10.84, -10.93], "RPBE": [-5.79, -6.93, -7.0, -7.09]}, "agreement": "The functionals agree on the sign at 300 °C, where they differ by up to 3.96 eV, or 40% of its mean size."}, "N2O": {"reaction": "9/2 Mo(s) + N2O(g) → 2 Mo2N(s) + 1/2 MoO2(s)", "electronic energy, and free energy at 200, 300 and 400 °C with each gas at 1 bar, in eV": {"rev-vdW-DF2": [-5.69, -4.91, -4.74, -4.58], "r²SCAN+rVV10": [-5.88, -5.11, -4.93, -4.77], "optB88-vdW": [-5.9, -5.13, -4.95, -4.79], "RPBE": [-3.87, -3.09, -2.92, -2.76]}, "agreement": "The functionals agree on the sign at 300 °C, where they differ by up to 2.03 eV, or 46% of its mean size."}}, "decomposition_in_the_gas": {"method": "Single points in Gaussian bases in our DFT code, on PBE0-D3(BJ) structures, for the single steps that a search with the learned potential OrbMol-v2 found likeliest. Saddles have transition-state theory's rates, and bonds that break without one a ceiling, from rejoining at every collision. The rates are for 10 Pa of the vapour in 100 Pa of N2, and are forward ones alone, so less is lost where the products rejoin. Surfaces, chains and routes of several steps aren't counted, and can be far faster. Against 5 measured rates of silanes' and aluminium alkyls' eliminations at high pressure, the rates were off by a mean factor of 18.1 in ωB97M-V, 19.8 in PBE0-D3(BJ) and 86.0 in r²SCAN-D4. As free-energy barriers, in ωB97M-V, 8 differences between them of over 0.2 eV (0.68 on average) were 29% off, and 100% had the right sign. So ωB97M-V missed our pass mark (tenfold, with differences under 50% off and 85% right in sign). No transition metal's rate was checked, nor the slowing at low pressure. These rates aren't in the simulation.", "MoHCp(CO)3": {"fastest_at_400_°C": "MoHCp(CO)3 → MoHCp(CO)2 + CO", "log10 of a ceiling on the calculated channels' forward rate per second at 200, 300 and 400 °C": {"ωB97M-V": [-4.3, -0.5, 2.2], "PBE0-D3(BJ)": [-7.6, -3.2, -0.1], "r²SCAN-D4": [-8.1, -3.6, -0.4], "ωB97M(2)": [-6.0, -1.8, 1.1], "CCSD(T)": [-5.2, -1.2, 1.6]}}, "N2O": {"fastest_at_400_°C": "N2O → N2 + O", "doubts": ["Some of these results are doubtful; see the notes after them."], "log10 of a ceiling on the calculated channels' forward rate per second at 200, 300 and 400 °C": {"ωB97M-V": [-8.2, -5.2, -3.2], "PBE0-D3(BJ)": [-12.3, -8.5, -5.9], "r²SCAN-D4": [-14.2, -10.2, -7.3], "ωB97M(2)": [-8.5, -5.5, -3.4], "CCSD(T)": [-7.4, -4.6, -2.6]}, "notes_on_the_results": {"doubts": ["The fastest channel, N2O → N2 + O, needs a change of spin, so its real rate may be lower by many powers of ten."]}}}}, "simulated_growth": {"about": "Simulated every 25 °C. Growth is the metal's atoms a nm² in the last cycle, and counts from 0.15. It's unlimited, as in chemical vapour deposition, if it's over 30 or if a dose of the precursor by itself still deposits over a quarter as much after 200 to 1,900 s of it, on the shared steps, which lack any traps or routes that this cycle's add. That deposit may then still be changing, by tenfold or more. What one reactant deposits otherwise is named at about that share, and etching is a net loss of the metal. Such rates assume an endless supply of gas. Self-limited growth needn't be saturated, since the cycle may clear the residues that stop a reactant by itself. A window is where growth is self-limited, the metal's share of the deposit is within 9 at.% of the film's, the precursor doesn't go on depositing with its residues, and no foreign solid is named. One is named only if it's favoured at the end of every dose (in unlimited growth, of the precursor's), among the elements and the incomplete set of compounds, nearly all binary, that were calculated. The face also has to hold over one atom a nm² of each of its foreign elements, even if only in whole ligands, so a solid may be favoured within a window too. Of several, the one that gains most for each of its atoms is named, though another may be more stable. Where the cycles swing, and no solid passes that test in all of them, one that passes it in over half of them is named. Wherever growth passed those tests as self-limited, up to five cycles were also run with the precursor's dose 100 times as long, and likewise with that of any co-reactant with Al or Zn. The precursor's part of a deposit is its metal, and that co-reactant's is all the rest. Unless that part was then under 4.5 atoms a nm², or under 7.5 times the usual growth, whole runs followed with the dose 10 and 100 times as long, and one that swings gives its mean. A rise from one length to the next is steep if each usual dose's length adds over 0.15 atoms a nm², and over a quarter of the usual growth. Growth doesn't count as self-limited where that part passes 45 atoms a nm² (80 for the precursor on a metal, with a co-reactant of Si or B, or with one of Al or Zn where the precursor alone deposits under 0.15) with or after a steep rise, even if it then levels off. Where the hundredfold dose gave under 45, but over 13.5 and over 22.5 times the usual growth, a dose 1,000 times as long was run too, which counts only if its own rise is steep. All those runs start from the clean face, which a longer dose can poison sooner, so a rise can be missed. The amounts are given up to 400 °C, and not for the further runs. All four functionals put every checked deposition from a halide, a carbonyl or RuO4 too far uphill, by about half of its enthalpy's mean size, so a lack of growth, or etching, may be false even where they agree.", "doubt": "The precursor's carbon has no sink in the model's main runs, so any that stays shuts the face, and limits the growth by assumption. A lack of deposition by the precursor alone, or a window's upper end, is therefore no sign that it's stable. In the other limit, if its carbon can also become graphite with no barrier, which may be too easy, the precursor alone first goes on depositing at 250 °C in rev-vdW-DF2. Only bare C atoms and chains become graphite, so any other fragments can jam the face, and delay that by over 100 K. Growth counts as self-limited at 250 to 650 °C in RPBE, though it's unlimited at a lower temperature. Only thresholds tell the two apart, so it may still rise in step with the dose. Near or below the simulated amounts of O*, DFT's layers rebuild the face or react, so their saturation is unsure, and a real face may go on reacting. Whether rev-vdW-DF2 has a window rests on which adsorbates are assumed to crowd each other.", "rev-vdW-DF2": {"outcomes": {"50 to 200 °C": "no growth of Mo, with solid MoO2 favoured", "225 to 350 °C": "self-limited growth, with solid MoO2 favoured", "375 to 650 °C": "self-limited growth"}, "°C": [100, 150, 200, 250, 300, 350, 400], "Mo in a cycle": [0, 0, 0, 2.8, 5.9, 4.5, 3.8], "Mo from the precursor alone, with no sink for its carbon": [0, 0, 0.027, 0, 0, 0, 0], "Mo from the precursor alone, if its residues can form solids, and its carbon graphite, with no barrier": [0, 0, 0.021, 0.62, 7.1, 100, 1000], "C left in broken ligands by its first dose": [0, 0.014, 0.25, 3.3, 14, 14, 13], "at_200_°C_where_the_cycles_give_no_growth": {"left_on_each_nm2": {"O*": 16, "MoO(Cp)*": 2.5}, "most_limiting_step": "Mo(Cp)* → Mo* + (Cp)*, in the dose and purge of MoHCp(CO)3. Its barrier on the bare face is 0.15 eV. Made ten times faster both ways, it raises the growth a few cycles later from 0.00058 to 0.0027, the most of 34 tried that pile up no residue. Over the last 20 of 200 more cycles the mean growth is 0.0027 with that haste, and 0.00058 without. It makes a bare adatom, which real growth may not need."}}, "r²SCAN+rVV10": {"outcomes": {"50 to 225 °C": "no growth of Mo, with solid MoO2 favoured", "250 to 400 °C": "self-limited growth, with solid MoO2 favoured", "425 to 650 °C": "self-limited growth"}, "°C": [100, 150, 200, 250, 300, 350, 400], "Mo in a cycle": [0, 0, 0, 2.0, 4.7, 6.5, 4.9], "Mo from the precursor alone, with no sink for its carbon": [0, 0, 0.0055, 0.027, 0, 0, 0], "Mo from the precursor alone, if its residues can form solids, and its carbon graphite, with no barrier": [0, 0, 0.0053, 0.14, 2.5, 32, 400], "where_the_layer_swings_from_cycle_to_cycle_so_that_the_last_ones'_mean_is_given": "250 °C", "C left in broken ligands by its first dose": [0, 0, 0.047, 0.86, 11, 14, 13], "at_225_°C_where_the_cycles_give_no_growth": {"left_on_each_nm2": {"O*": 16, "MoO(Cp)*": 2.4, "H*": 0.29}, "most_limiting_step": "Mo(Cp)* → Mo* + (Cp)*, in the dose and purge of MoHCp(CO)3. Its barrier on the bare face is 0.18 eV. Made ten times faster both ways, it raises the growth a few cycles later from 0.0083 to 0.041, the most of 34 tried that pile up no residue. Over the last 20 of 200 more cycles the mean growth is 0.04 with that haste, and 0.0083 without. It makes a bare adatom, which real growth may not need."}}, "optB88-vdW": {"outcomes": {"50 to 200 °C": "no growth of Mo, with solid MoO2 favoured", "225 to 375 °C": "self-limited growth, with solid MoO2 favoured", "400 to 650 °C": "self-limited growth"}, "°C": [100, 150, 200, 250, 300, 350, 400], "Mo in a cycle": [0, 0, 0, 5.5, 5.6, 4.3, 3.6], "Mo from the precursor alone, with no sink for its carbon": [0, 0, 0.0061, 0, 0, 0, 0], "Mo from the precursor alone, if its residues can form solids, and its carbon graphite, with no barrier": [0, 0, 0.14, 3.4, 30, 79, 420], "C left in broken ligands by its first dose": [0, 0.023, 0.58, 13, 14, 14, 13], "at_200_°C_where_the_cycles_give_no_growth": {"left_on_each_nm2": {"O*": 16, "MoO(Cp)*": 2.5}, "most_limiting_step": "Mo(Cp)* → Mo* + (Cp)*, in the dose and purge of MoHCp(CO)3. Its barrier on the bare face is 0.11 eV. Made ten times faster both ways, it raises the growth a few cycles later from 0.00032 to 0.0012, the most of 25 tried that pile up no residue. Over the last 20 of 200 more cycles the mean growth is 0.0012 with that haste, and 0.00032 without. It makes a bare adatom, which real growth may not need."}}, "RPBE": {"outcomes": {"50 to 175 °C": "no growth of Mo, with solid Mo4O11 favoured", "200 °C": "self-limited growth, with solid Mo4O11 favoured", "225 °C": "unlimited growth, with solid C favoured", "250 to 300 °C": "self-limited growth, with solid Mo4O11 favoured", "325 to 650 °C": "self-limited growth"}, "°C": [100, 150, 200, 250, 300, 350, 400], "Mo in a cycle": [0, 0, 12, 20, 6.3, 3.7, 3.1], "Mo from the precursor alone, with no sink for its carbon": [0, 0.011, 0.01, 0, 0, 0, 0], "the same if its residues can form solids": [0, 0.018, 0.018, 0.36, 1.2, 0, 0.0056], "Mo from the precursor alone, if its residues can form solids, and its carbon graphite, with no barrier": [0, 0.35, 10, 170, 1000, 7200, 26000], "earlier_cycles_that_did_grow_where_the_last_doesn't,_if_ten_or_more": {"175 °C": 13}, "C left in broken ligands by its first dose": [0, 0.94, 12, 14, 14, 14, 14], "at_175_°C_where_the_cycles_give_no_growth": {"left_on_each_nm2": {"O*": 14, "MoO(Cp)*": 2.4}, "most_limiting_step": "Mo(Cp)* → Mo* + (Cp)*, in the dose and purge of MoHCp(CO)3. Its barrier on the bare face is 0.11 eV. Made ten times faster both ways, it raises the growth a few cycles later from 1.1e-06 to 5.5e-06, the most of 1 tried that pile up no residue. Over the last 20 of 200 more cycles the mean growth is 6e-06 with that haste, and 8.2e-07 without. It makes a bare adatom, which real growth may not need."}}, "rev-vdW-DF2, if every adsorbate crowds every other": {"50 to 100 °C": "no growth of Mo, with solid MoO2 favoured", "125 to 275 °C": "no growth of Mo, with solid C favoured", "300 to 650 °C": "no growth of Mo, with solid MoO2 favoured"}}, "one_simulated_cycle": {"about": "Cycle 3 of rev-vdW-DF2's simulation at 400 °C, on each nm². Only the largest amounts are given.", "doses": [{"dose": "MoHCp(CO)3", "gases_given_off_less_taken_up": {"CO(g)": 11, "H2(g)": 8.7, "MoHCp(CO)3(g)": -3.8, "CO2(g)": 0.96, "CpH(g)": 0.8, "C2H2(g)": 0.013}, "left_after_its_purge": {"O*": 14, "C2*": 6.4, "C*": 0.84, "CCHCHCC*": 0.2}}, {"dose": "N2O", "gases_given_off_less_taken_up": {"N2(g)": 15000000, "N2O(g)": -15000000, "O2(g)": 7600000, "CO2(g)": 14, "CO(g)": 0.23, "H2(g)": 0.2}, "left_after_its_purge": {"O*": 15}}]}, "simulated_window_up_to_400_°C": {"rev-vdW-DF2": "375 to 400 °C", "r²SCAN+rVV10": "none", "optB88-vdW": "400 °C", "RPBE": "325 to 400 °C", "agreement": "The functionals disagree on whether there is one.", "rev-vdW-DF2, if every adsorbate crowds every other": "none", "what the precursor's own deposition leaves of each window if its carbon can also become graphite with no barrier": {"rev-vdW-DF2": "none", "optB88-vdW": "none", "RPBE": "none"}, "caveat": "Within rev-vdW-DF2's window, a long dose of the precursor by itself favours solid C. It might go on decomposing on that solid, which the model can't show, so a real window may end far lower.", "solids_within_a_cycle": "At 400 °C rev-vdW-DF2 favours solid C after MoHCp(CO)3, by 1.32 eV an atom; and MoO2 after N2O, by 1.63 eV an atom. The model keeps such atoms on top, for another dose to remove, so a real film may be less pure, or that solid.", "self-limited growth, without the window's other conditions": {"rev-vdW-DF2": "225 to 400 °C", "r²SCAN+rVV10": "250 to 400 °C", "optB88-vdW": "225 to 400 °C", "RPBE": "200 and 250 to 400 °C"}}}